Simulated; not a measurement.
{"formula": "LiNi(SO4)F", "space_group": "P-1", "property": "orbital make-up of the electronic states", "method": {"name": "r²SCAN+U (U = 2.4 eV on Ni), with Löwdin's projections of the states", "program": "our DFT code", "known_error": "In our tests on eleven compounds of Cr to Ni, VASP's U, which acts on other orbitals than our DFT code's, gave the d states 1 to 9 points more of the valence edge, in one made the lowest empty state another band's, and moved the d states' centre up by up to 0.4 eV and the anion's p down by up to 0.6 in the five where those were compared, while another choice of orbitals often changes a share by 10 to 60% of itself."}, "notes": ["Our DFT code projects the states on free atoms' orbitals, made orthogonal by Löwdin's method, and our own script averages over energy, so counts and shares are approximate.", "A shell's centre is the mean energy of the middle 80% of its filled states, over all its element's atoms, and its marks are the means around their 10% and 90% points. Its count includes its share of the bonds, so a formally empty shell has one too.", "What a shell has below the lowest energy that is counted, as in the 2s bands of N, O and F, is left out, so its count can be short.", "Energies are from the valence-band top, and states are counted down to −12 eV. A shell may have gaps between its marks, so its centre is a mean and needn't be a level. Weight in a distant band can pull a mark far out, and the centre too.", "The U lowers the filled states of the shell that it acts on and raises the empty ones, so these figures depend on its size.", "The shares of the highest filled and the lowest empty state are means over any states that are degenerate with them. Those within 0.3 eV can differ, since a flatter band nearby can outweigh that state.", "The rest of the states lies in shells that aren't named, such as most elements' outer s, or in no orbital, as between the atoms. Most metals' empty p shells aren't projected on, so their neighbours' counts and shares take in part of that weight.", "The remaining notes are on the crystal's structure and ground state.", "In our tests on oxides of divalent Mn or Ni, the gap in r²SCAN with a U was mostly too narrow, by up to 1.8 eV.", "r²SCAN+U can choose the wrong magnetic order, or give one to a crystal that really has none."], "values": {"filled_shells": {"Ni 3d": {"electrons_per_atom": 8.2, "centre_eV": -2.0, "lower_mark_eV": -4.8, "upper_mark_eV": -0.4}, "S 3p": {"electrons_per_atom": 1.2, "centre_eV": -6.43, "lower_mark_eV": -7.2, "upper_mark_eV": -3.3}, "O 2p": {"electrons_per_atom": 5.0, "centre_eV": -3.16, "lower_mark_eV": -7.2, "upper_mark_eV": -0.4}, "F 2p": {"electrons_per_atom": 5.8, "centre_eV": -3.13, "lower_mark_eV": -4.9, "upper_mark_eV": -1.1}}, "shares_within_0.3_eV_of_the_valence_band_top_percent": {"O 2p": 65, "Ni 3d": 28, "F 2p": 6, "the rest": 1}, "shares_within_0.3_eV_of_the_conduction_band_bottom_percent": {"Ni 3d": 87, "O 2p": 6, "F 2p": 2, "S 3p": 1, "the rest": 4}, "shares_of_the_highest_filled_state_percent": {"O 2p": 65, "Ni 3d": 29, "F 2p": 5, "the rest": 1}, "shares_of_the_lowest_empty_state_percent": {"Ni 3d": 87, "O 2p": 6, "S 3p": 1, "the rest": 5}}, "structure": {"cell": {"a": 5.122, "b": 5.377, "c": 7.135, "alpha": 106.87, "beta": 107.74, "gamma": 98.75}, "sites": [["Li", "2i", 0.2793, 0.6451, 0.2957], ["Ni", "1a", 0, 0, 0], ["Ni", "1b", 0, 0, 0.5], ["S", "2i", 0.3239, 0.6456, 0.7531], ["O", "2i", 0.0921, 0.6507, 0.8373], ["O", "2i", 0.2849, 0.7875, 0.6006], ["O", "2i", 0.3167, 0.3619, 0.6419], ["O", "2i", 0.3977, 0.2353, 0.0746], ["F", "2i", 0.1238, 0.917, 0.2583]], "relaxed_in": "r²SCAN+U (U = 2.4 eV on Ni)", "starting_structure": "a calculated one from the Open Quantum Materials Database"}, "ground_state": {"method": "r²SCAN+U", "program": "our DFT code", "energy_above_hull_meV_per_atom": 1, "magnetic_order": "antiferromagnetic"}, "run_times": {"this_property": ["Our DFT code, r²SCAN+U single point with density of states (32 atoms, 72 k-points, 648-point k-mesh for the density of states, spin-polarised): 2.1 min on 16 vCPUs (AMD EPYC)."]}}